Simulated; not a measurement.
{"formula": "Ru2ZnSb", "space_group": "Fm-3m", "property": "plasma frequency and Fermi velocity", "method": {"name": "r²SCAN", "program": "The DFT code and BoltzTraP2 26.3.1", "known_error": "In our tests on 28 metals, its plasma frequencies missed the measured ones by 13% in the median and were mostly too high, most of all in the magnets Fe and FeSn, at 1.7 and 2.6 times the measured."}, "notes": ["BoltzTraP2 interpolated the bands from 752 irreducible k-points. The sums over the Fermi surface are at 300 K, without spin–orbit coupling. The plasma frequency is Drude's, unscreened. All electrons are taken to have one mean free path λ, which isn't calculated. Correlations that make electrons heavier are left out."], "structure": {"cell": {"a": 6.185}, "sites": [["Ru", "8c", 0.25, 0.25, 0.25], ["Zn", "4a", 0, 0, 0], ["Sb", "4b", 0.5, 0.5, 0.5]], "relaxed_in": "r²SCAN", "starting_structure": "a calculated one from the Alexandria database"}, "values": {"plasma_frequency_eV": 6.15, "rms_fermi_velocity_1e5_m_per_s": 8.5, "resistivity_times_mean_free_path_1e-16_ohm_m2": 11.2}, "ground_state": {"method": "r²SCAN", "program": "dft", "energy_above_hull_meV_per_atom": 50, "magnetic_order": "none"}, "notes_on_the_results": {"notes": ["On their own k-mesh, these sums have 0.30 states per eV and atom at the Fermi level."]}, "run_times": {"this_property": ["r²SCAN single point with band energies, 7 runs (4 atoms, 9×9×9 k-mesh): from 5 s (bands at 56 k-points) to 12 s (bands at 752 k-points) on 4 vCPUs (AMD EPYC), summing to 59 s.", "BoltzTraP2, band interpolation and Boltzmann transport, 4 runs (4 atoms, 5 bands): from 10 s (56 irreducible k-points) to 16 s (752 irreducible k-points) on 4 vCPUs (Intel Xeon), summing to 48 s.", "Together these used 7.1 vCPU-minutes."]}}